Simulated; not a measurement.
{"formula": "BaCu2SiSeS3", "space_group": "P1", "property": "band gap under pressure", "method": {"name": "r²SCAN, from cells of slightly less and more volume with the shape and atoms relaxed, at 0 K", "program": "dft", "known_error": "In our tests of r²SCAN on nine mostly stiff crystals without moments, the gap's dE/d ln V was on average 1.0 eV from the measured one and its dE/dP 7 meV per GPa, though a soft crystal's error per GPa can be many times that."}, "notes": ["The remaining notes are on the crystal's structure and ground state.", "r²SCAN puts Cu's and Ag's filled d levels too high, so such a compound's gap is typically 0.6 to 1.1 eV too narrow, and can close."], "caution": "Some of these results are doubtful; see the notes after them.", "values": {"gap_slope_with_pressure_meV_per_GPa": 26.2, "gap_slope_with_log_volume_eV": -0.99, "least_direct_gap_slope_with_log_volume_eV": 1.04, "hydrostatic_bulk_modulus_GPa": 37.7}, "structure": {"cell": {"a": 6.054, "b": 6.127, "c": 6.465, "alpha": 62.36, "beta": 80.13, "gamma": 60.09}, "sites": [["Ba", "1a", 0, 0, 0], ["Cu", "1a", 0.2113, 0.6539, 0.5994], ["Cu", "1a", 0.763, 0.4903, 0.3891], ["Si", "1a", 0.4966, 0.017, 0.4874], ["Se", "1a", 0.5123, 0.6314, 0.8092], ["S", "1a", 0.1663, 0.3917, 0.4798], ["S", "1a", 0.4911, 0.9528, 0.1918], ["S", "1a", 0.8251, 0.0584, 0.5011]], "relaxed_in": "r²SCAN", "starting_structure": "a calculated one from the Open Quantum Materials Database"}, "ground_state": {"method": "r²SCAN", "program": "dft", "energy_above_hull_meV_per_atom": 36, "band_gap_eV": 1.85, "magnetic_order": "none"}, "notes_on_the_results": {"notes": ["With 2% less and more volume (steps of 0.02 in ln V), and the shape and atoms relaxed, the pressure changes by +0.79 and −0.72 GPa, which is a bulk modulus of 37.7 GPa. Each 1% of volume changes a by 0.25%, b by 0.11% and c by 0.51%, and the angles too.", "The r²SCAN gap changes by +20 meV when squeezed and by −19 meV when stretched, so dE/d ln V is −0.99 eV and dE/dP is 26.2 meV per GPa.", "The least direct gap changes by −21 meV when squeezed and by +20 meV when stretched, so its dE/d ln V is 1.04 eV and its dE/dP is −27.5 meV per GPa.", "A slope of under 1 eV in the volume is within the method's error, so even its sign is unsure.", "The remaining notes are on the crystal's structure and ground state.", "The crystal's relaxation moved far from the starting structure."]}, "run_times": {"this_property": ["r²SCAN relaxation in a fixed cell, 11 runs (8 atoms, 6×6×6 k-mesh): from 13 s (1 step) to 38 s (5 steps) on 16 vCPUs (AMD EPYC), summing to 5.1 min.", "r²SCAN single point with band energies, 3 runs (8 atoms, 4×4×4 k-mesh, bands at 106 k-points): 31 to 34 s each on 4 vCPUs (AMD EPYC), summing to 97 s.", "Together these used 88 vCPU-minutes."]}}